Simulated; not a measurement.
{"formula": "Ag2TeSeS2", "space_group": "Cc", "property": "refractive index and optical absorption", "method": {"name": "r²SCAN by independent particles, moved to HSE06's gap, without excitons, local fields, phonons or spin–orbit coupling", "program": "dft", "known_error": "In our tests on 54 crystals with direct gaps over 1.2 eV, it missed the refractive index measured below the gap by 3% on average, while Abbe numbers were about a quarter too high, and absorption near the edge was often only half the measured."}, "notes": ["Local fields, which are strong in a molecule or a molecular ion, would lower the index most along its bonds, and can halve the birefringence. If p, d or f levels of Te form a band edge, spin–orbit coupling mixes them, which can brighten a weak or forbidden transition, though not one that parity forbids, and can shrink the spread between polarisations.", "The onsets share the error of HSE06's gap. In our tests on 80 compounds of Cu or Ag, HSE06 missed the measured gap by 0.35 eV on average, and was usually too narrow.", "The remaining notes are on the crystal's structure and ground state.", "r²SCAN puts Cu's and Ag's filled d levels too high, so such a compound's gap is typically 0.6 to 1.1 eV too narrow, and can close."], "caution": "Some of these results are doubtful; see the notes after them.", "structure": {"cell": {"a": 6.891, "b": 11.704, "c": 7.999, "beta": 114.38}, "sites": [["Ag", "4a", 0, 0.0233, 0], ["Ag", "4a", 0.0438, 0.3038, 0.5671], ["Te", "4a", 0.0245, 0.355, 0.0445], ["Se", "4a", 0.4741, 0.3, 0.7472], ["S", "4a", 0.4052, 0.3791, 0.1931], ["S", "4a", 0.4151, 0.0168, 0.159]], "relaxed_in": "r²SCAN", "starting_structure": "a calculated one from the Open Quantum Materials Database"}, "values": {"refractive_index_at_long_wavelengths": 2.91, "electronic_permittivity": 8.49, "refractive_index_at_589_nm": 3.62, "refractive_index_at_589_nm_by_polarisation": {"at 14° from c": 3.48, "at 10° from a": 3.65, "along b": 3.71}, "birefringence_at_long_wavelengths": 0.225, "birefringence_at_589_nm": 0.225, "abbe_number": null, "onset_of_direct_absorption_at_1_per_μm_eV": 2.09, "onset_above_band_gap_eV": 0.22, "onset_of_direct_absorption_at_10_per_μm_eV": 2.38, "direct_absorption_at_589_nm_per_μm": 1.3, "efficiency_of_an_ideal_solar_cell_0.5_μm_thick_by_direct_absorption_percent": 21.0}, "ground_state": {"method": "r²SCAN", "program": "dft", "energy_above_hull_meV_per_atom": 1, "magnetic_order": "none"}, "notes_on_the_results": {"notes": ["Every transition is moved up by 0.61 eV, which makes the least direct gap 1.87 eV, as in HSE06. That is also its band gap.", "The transition across r²SCAN's least direct gap, at Γ, is weak: its Kane energy 2|p|²/m is 0.13 eV, as a mean over polarisations. The first transition at that point whose mean Kane energy is 1 eV or more lies 0.55 eV higher.", "Some polarisation reaches 1 per μm at 1.93 eV, and at 2.21 eV all of them do, a spread of 0.28 eV. The first polarisation lies at 11° from a and the last along b, 90° apart.", "Up to 9 eV, the mean ε₂, smoothed by 0.1 eV, has peaks of 9.9 at 3.7 eV and 6.8 at 7.8 eV.", "Light of 589 nm lies above the direct gap, so the index there is the real part of a complex one, which we haven't tested and which can change fast with the wavelength. The mean index rises by 0.4381 from 656 to 486 nm, for an Abbe number of 6.0, which doesn't count, since the crystal absorbs at or near those wavelengths.", "Sunlight (AM1.5G) offers 17.7 mA/cm² above the band gap of 1.87 eV, of which a film 500 nm thick on a mirror, with no reflection at its front, absorbs 14.6. With only the radiative loss of a perfect absorber with that gap, a film's efficiency would be 21.0%."]}, "run_times": {"this_property": ["HSE06 single point with band energies (12 atoms, 63 k-points, bands at 9 k-points): 53 s on 16 vCPUs (AMD EPYC).", "r²SCAN single point with independent-particle optics (12 atoms, 63 k-points, 137 bands, k·p interpolation between the k-points): 79 s on 4 vCPUs (AMD EPYC).", "r²SCAN single point with independent-particle optics (12 atoms, 63 k-points, 1 k-point for the optics, 19 empty bands): 36 s on 4 vCPUs (AMD EPYC).", "Together these used 22 vCPU-minutes."]}}